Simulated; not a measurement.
{"formula": "Ce2N2Se", "space_group": "P-3m1", "property": "relaxed structure and formation energy", "method": {"name": "r²SCAN", "program": "dft", "known_error": "On compounds other than oxides and halides in our tests, it missed measured formation enthalpies by 0.06 eV per atom and volumes by 1.6% on average."}, "notes": ["A learned potential took the relaxation's first steps, and DFT finished it. No distortion of lower symmetry was looked for, except any that an order of spins or orbitals brings, so the crystal may be unstable against one.", "The hull is built from a list of measured and predicted phases of these elements, in the same method. Most of those were relaxed by a learned potential and then loosely by DFT, which in a few left the potential's cell as it was.", "The formation energy is relative to fcc Ce, N₂ molecules and trigonal Se.", "Our list of phases has no other structure of this formula, so none was compared.", "The gap in r²SCAN is typically 20 to 30% too narrow, by our tests."], "values": {"formation_energy_eV_per_atom": -1.901, "energy_above_hull_meV_per_atom": 0, "cohesive_energy_eV_per_atom": 5.91, "band_gap_eV": 1.1, "gap_is_direct": false, "least_direct_gap_eV": 1.15, "density_g_per_cm3": 6.89, "volume_Å3_per_atom": 18.68, "magnetic_order": "none", "dimensions_of_bonding": 3, "is_polar": false, "nearest_neighbours_Å": {"Ce–N": 2.28, "Ce–Se": 3.08}, "neighbours": {"Ce": "4 N (1 at 2.28 and 3 at 2.33 Å) and 3 Se at 3.08 Å", "N": "4 Ce (1 at 2.28 and 3 at 2.33 Å)", "Se": "6 Ce at 3.08 Å"}, "shortest_distances_of_other_pairs_Å": {"Ce–Ce": 3.63}, "lowest_mixture_of_other_formulas": [{"formula": "Ce3N2Se2", "space_group": "C2/m", "share_of_atoms": 0.7, "formation_energy_eV_per_atom": -2.025, "structure_is_by_analogy": true}, {"formula": "Ce3N4", "space_group": "R-3m", "share_of_atoms": 0.233, "formation_energy_eV_per_atom": -1.582, "structure_is_by_analogy": true}, {"formula": "N2", "space_group": "Pa-3", "share_of_atoms": 0.067, "formation_energy_eV_per_atom": -0.016, "structure_is_from": "the Materials Project"}], "energy_above_that_mixture_meV_per_atom": -113}, "structure": {"cell": {"a": 3.929, "c": 6.984}, "sites": [["Ce", "2d", "1/3", "2/3", 0.2972], ["N", "2d", "1/3", "2/3", 0.6239], ["Se", "1a", 0, 0, 0]], "relaxed_in": "r²SCAN", "before_relaxation": {"source": "a calculated one from the Materials Project", "space_group": "P-3m1", "cell": {"a": 3.929, "c": 6.982}, "sites": [["Ce", "2d", "1/3", "2/3", 0.2969], ["N", "2d", "1/3", "2/3", 0.6243], ["Se", "1a", 0, 0, 0]]}}, "notes_on_the_results": {"notes": ["Through its 4 N and 3 Se, Ce shares edges with 12 Ce, and corners with 3 Ce.", "The relaxed crystal is itself among the listed phases, one from the Materials Project, and the Materials Project or the COD lists a sample in its space group.", "No moments survive from a start with parallel spins.", "The band gap is indirect, from K to Γ. The least direct gap lies at Γ."]}, "run_times": {"relaxation_and_ground_state": ["r²SCAN single point, 2 runs (5 atoms): 12 s (450 k-points) and 17 s (144 k-points, spin-polarised) on 4 vCPUs (AMD EPYC).", "r²SCAN relaxation (5 atoms, 144 k-points, 7 steps): 26 s on 4 vCPUs (AMD EPYC).", "r²SCAN single point with band energies, 2 runs (5 atoms, 144 k-points): 6 s (bands at 9 k-points) and 12 s (bands at 77 k-points) on 4 vCPUs.", "Together these used 4.9 vCPU-minutes."]}}